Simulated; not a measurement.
{"formula": "NbMo14Al", "space_group": "Cmmm", "property": "orbital make-up of the electronic states", "method": {"name": "r²SCAN, with Löwdin's projections of the states", "program": "our DFT code", "known_error": "In our tests on 61 crystals, our DFT code and VASP agreed within 0.05 eV on a centre and 1 point on a share nine times in ten, but another choice of orbitals often changes a share by 10 to 60% of itself, and typically moves a centre by 0.1 eV, or by 0.3 for an early metal's d and 0.7 for a metal's p."}, "notes": ["Our DFT code projects the states on free atoms' orbitals, made orthogonal by Löwdin's method, and our own script averages over energy, so counts and shares are approximate.", "A shell's centre is the mean energy of the middle 80% of its filled states, over all its element's atoms, and its marks are the means around their 10% and 90% points. Its count includes its share of the bonds, so a formally empty shell has one too.", "Energies are from the Fermi level, and states are counted down to −17 eV. A shell may have gaps between its marks, so its centre is a mean and needn't be a level. Weight in a distant band can pull a mark far out, and the centre too.", "Densities of states are of both spins, and are converged to about 5%, except beside narrow peaks and in dips. Those at the Fermi level are averaged over about 0.1 eV, so beside a steep edge they take in its tail.", "The rest of the states lies in shells that aren't named, such as most elements' outer s, or in no orbital, as between the atoms. Most metals' empty p shells aren't projected on, so their neighbours' counts and shares take in part of that weight."], "values": {"filled_shells": {"Nb 4d": {"electrons_per_atom": 4.2, "centre_eV": -2.55, "lower_mark_eV": -4.5, "upper_mark_eV": -0.8}, "Mo 4d": {"electrons_per_atom": 5.2, "centre_eV": -2.75, "lower_mark_eV": -4.6, "upper_mark_eV": -0.9}, "Al 3p": {"electrons_per_atom": 2.3, "centre_eV": -3.13, "lower_mark_eV": -5.1, "upper_mark_eV": -0.9}}, "states_at_the_fermi_level_per_eV_per_atom": 0.63, "mean_states_per_eV_per_atom_in_ranges_from_the_fermi_level": {"−1.5 to 0 eV": 0.75, "−0.3 to 0 eV": 0.67, "0 to 0.3 eV": 0.64, "0 to 1.5 eV": 0.77}, "shares_at_the_fermi_level_percent": {"Mo 4d": 82, "Nb 4d": 3, "Al 3p": 2, "the rest": 12}, "states_at_the_fermi_level_per_eV_per_atom_of_its_element": {"Nb 4d": 0.34, "Mo 4d": 0.59, "Al 3p": 0.19}}, "structure": {"cell": {"a": 6.301, "b": 8.931, "c": 8.925}, "sites": [["Nb", "2a", 0, 0, 0], ["Mo", "2c", 0.5, 0, 0.5], ["Mo", "2d", 0, 0, 0.5], ["Mo", "4e", 0.25, 0.25, 0], ["Mo", "4f", 0.25, 0.25, 0.5], ["Mo", "8n", 0, 0.2546, 0.2481], ["Mo", "8o", 0.2489, 0, 0.2554], ["Al", "2b", 0.5, 0, 0]], "relaxed_in": "r²SCAN", "starting_structure": "a calculated one from the Alexandria database"}, "ground_state": {"method": "r²SCAN", "program": "our DFT code", "energy_above_hull_meV_per_atom": 55, "magnetic_order": "none"}, "notes_on_the_results": {"notes": ["Within 1.5 eV of the Fermi level the density of states, per eV and atom and averaged over about 0.1 eV, is highest (1.35) at the lower end of that range. Within 1.5 eV of the Fermi level it is lowest (0.56) at +0.50 eV."]}, "run_times": {"this_property": ["Our DFT code, r²SCAN single point with density of states (16 atoms, 196 k-points, 1,352-point k-mesh for the density of states): 77 s on 16 vCPUs (Intel Xeon)."]}}